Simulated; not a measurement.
{"formula": "La4AuGaN", "space_group": "Cmcm", "property": "orbital make-up of the electronic states", "method": {"name": "r²SCAN, with Löwdin's projections of the states", "program": "our DFT code", "known_error": "In our tests on 61 crystals, our DFT code and VASP agreed within 0.05 eV on a centre and 1 point on a share nine times in ten, but another choice of orbitals often changes a share by 10 to 60% of itself, and typically moves a centre by 0.1 eV, or by 0.3 for an early metal's d and 0.7 for a metal's p."}, "notes": ["Our DFT code projects the states on free atoms' orbitals, made orthogonal by Löwdin's method, and our own script averages over energy, so counts and shares are approximate.", "A shell's centre is the mean energy of the middle 80% of its filled states, over all its element's atoms, and its marks are the means around their 10% and 90% points. Its count includes its share of the bonds, so a formally empty shell has one too.", "What a shell has below the lowest energy that is counted, as in the 2s bands of N, O and F, is left out, so its count can be short.", "Energies are from the Fermi level, and states are counted down to −12 eV, or −17 for Ga 4s. A shell may have gaps between its marks, so its centre is a mean and needn't be a level. Weight in a distant band can pull a mark far out, and the centre too.", "Densities of states are of both spins, and are converged to about 5%, except beside narrow peaks and in dips. Those at the Fermi level are averaged over about 0.1 eV, so beside a steep edge they take in its tail.", "The rest of the states lies in shells that aren't named, such as most elements' outer s, or in no orbital, as between the atoms. Most metals' empty p shells aren't projected on, so their neighbours' counts and shares take in part of that weight.", "The d shell of La is wide enough to take in part of the neighbours' states, so its weight in the filled states and at the Fermi level can be too high.", "The f shell of La is empty in the free atom, so its count is mixed in from other states, and its weight in the filled states and at the Fermi level depends much on the projection.", "These states are calculated without spin–orbit coupling, which would split Au 5d."], "structure": {"cell": {"a": 7.186, "b": 15.12, "c": 7.178}, "sites": [["La", "4c", 0, 0.0703, 0.25], ["La", "4c", 0, 0.4231, 0.25], ["La", "8d", 0.25, 0.25, 0], ["Au", "4c", 0, 0.8797, 0.25], ["Ga", "4c", 0, 0.6244, 0.25], ["N", "4c", 0, 0.2574, 0.25]], "relaxed_in": "r²SCAN", "starting_structure": "a calculated one from the Alexandria database"}, "values": {"filled_shells": {"La 5d": {"electrons_per_atom": 1.9, "centre_eV": -1.73, "lower_mark_eV": -4.8, "upper_mark_eV": -0.2}, "La 4f": {"electrons_per_atom": 0.2, "centre_eV": -1.79, "lower_mark_eV": -4.3, "upper_mark_eV": -0.2}, "Au 5d": {"electrons_per_atom": 9.5, "centre_eV": -4.66, "lower_mark_eV": -4.9, "upper_mark_eV": -4.4}, "Ga 4s": {"electrons_per_atom": 1.2, "centre_eV": -5.69, "lower_mark_eV": -6.2, "upper_mark_eV": -4.6}, "Ga 4p": {"electrons_per_atom": 2.2, "centre_eV": -1.0, "lower_mark_eV": -1.8, "upper_mark_eV": -0.2}, "N 2p": {"electrons_per_atom": 3.9, "centre_eV": -2.92, "lower_mark_eV": -3.8, "upper_mark_eV": -1.8}}, "states_at_the_fermi_level_per_eV_per_atom": 0.91, "mean_states_per_eV_per_atom_in_ranges_from_the_fermi_level": {"−1.5 to 0 eV": 0.75, "−0.3 to 0 eV": 0.86, "0 to 0.3 eV": 0.49, "0 to 1.5 eV": 0.87}, "shares_at_the_fermi_level_percent": {"La 5d": 62, "Ga 4p": 16, "La 4f": 6, "Au 5d": 2, "N 2p": 1, "the rest": 12}, "states_at_the_fermi_level_per_eV_per_atom_of_its_element": {"La 5d": 1.0, "La 4f": 0.091, "Au 5d": 0.11, "Ga 4s": 0.017, "Ga 4p": 1.05, "N 2p": 0.061}}, "ground_state": {"method": "r²SCAN", "program": "our DFT code", "energy_above_hull_meV_per_atom": 67, "magnetic_order": "none"}, "notes_on_the_results": {"notes": ["Within 1.5 eV of the Fermi level the density of states, per eV and atom and averaged over about 0.1 eV, is highest (2.06) at the upper end of that range. Within 1.5 eV of the Fermi level it is lowest (0.19) at +0.30 eV."]}, "run_times": {"this_property": ["Our DFT code, r²SCAN single point with density of states (14 atoms, 180 k-points, 900-point k-mesh for the density of states): 67 s on 16 vCPUs (Intel Xeon)."]}}